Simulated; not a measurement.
{"formula": "AcRuO4Br", "space_group": "C2/m", "property": "effective masses", "method": {"name": "r²SCAN without spin–orbit coupling or phonons, as the bare bands' conductivity masses, averaged over each edge's carriers at 300 K", "program": "The DFT code and BoltzTraP2 26.3.1"}, "notes": ["A carrier's mass is the harmonic mean over directions.", "The distance to the next band is the least at one k-point, among the states within 0.1 eV of the edge.", "Spin–orbit coupling on its heavy atoms can change the masses markedly.", "The moments are held in their order, which a real crystal may have lost at 300 K. Another order, even of nearly the same energy, can halve or double a heavy mass.", "Values are capped at 50 mₑ. A heavier mass is only rough, and the interpolation's noise can make it far too light.", "The remaining notes are on the crystal's structure and ground state.", "The magnetic orders were compared without spin–orbit coupling, which is strong on Ru, and can change which is lowest.", "r²SCAN can choose the wrong magnetic order, or give one to a crystal that really has none."], "caution": "Some of these results are doubtful; see the notes after them.", "structure": {"cell": {"a": 10.996, "b": 7.609, "c": 7.252, "beta": 103.5}, "sites": [["Ac", "4i", 0.2307, 0, 0.1311], ["Ru", "4i", 0.3673, 0, 0.7328], ["Br", "4i", 0.0235, 0, 0.7528], ["O", "4i", 0.2894, 0, 0.4949], ["O", "4i", 0.4714, 0, 0.2338], ["O", "8j", 0.1844, 0.3271, 0.1331]], "relaxed_in": "r²SCAN", "starting_structure": "a calculated one from the Alexandria database"}, "values": {"electron_mass_mₑ": 12, "electron_masses_by_direction_mₑ": {"along c": 4.4, "along b": 42, "normal to the bc plane": "over 50"}, "electron_density_of_states_mass_mₑ": 12, "effective_density_of_conduction_states_at_300_K_per_cm3": 1.1e+21, "distance_to_the_next_conduction_band_of_its_spin_eV": 0.0, "hole_mass_mₑ": 7.2, "hole_masses_by_direction_mₑ": {"along b": 3.4, "along c": 9.0, "normal to the bc plane": "over 50"}, "hole_density_of_states_mass_mₑ": 6.0, "effective_density_of_valence_states_at_300_K_per_cm3": 3.7e+20, "distance_to_the_next_valence_band_of_its_spin_eV": 0.07}, "ground_state": {"method": "r²SCAN", "program": "dft", "energy_above_hull_meV_per_atom": 56, "magnetic_order": "antiferromagnetic"}, "notes_on_the_results": {"notes": ["Electrons: 4.43 mₑ along c, 41.5 along b and 130 normal to the bc plane, with a harmonic mean of 11.7. Their density-of-states mass, with all bands and valleys, is 12.1 mₑ. At the edge's own wavevector, the next band of its spin lies 0.03 eV higher. Among the states within 0.1 eV of the edge, that vertical distance falls to zero.", "Holes: 3.35 mₑ along b, 9.04 along c and 170 normal to the bc plane, with a harmonic mean of 7.23. Their density-of-states mass, with all bands and valleys, is 6.00 mₑ. At the edge's own wavevector, the next band of its spin lies 0.20 eV lower. Among the states within 0.1 eV of the edge, that vertical distance falls to about 0.07 eV.", "HSE06 puts a band edge in another valley, so the masses may differ from these.", "The gap of these bands, 1.03 eV, is well under HSE06's, 2.01, so their edges may be other states than the real ones, or have other shapes.", "The magnetic cell is twice as large as the crystal's primitive cell. That folds the bands, so the next band can be the same one, brought from another wavevector.", "The remaining notes are on the crystal's structure and ground state.", "Without a U, the gap in r²SCAN of a compound with moments on an open d shell can be several times too narrow."], "on_the_method": {"known_error": "We have no test on magnets or on bands as narrow as its electrons' and holes', whose masses depend strongly on the functional, and whose real carriers often hop as small polarons."}}, "run_times": {"this_property": ["r²SCAN single point with band energies, 5 runs (28 atoms, 72 k-points, spin-polarised): from 50 s (bands at 1 k-point) to 6.8 min (bands at 320 k-points) on 16 vCPUs, summing to 18 min.", "BoltzTraP2, band interpolation and Boltzmann transport (28 atoms, 20 bands, 214 irreducible k-points): 6 s on 4 vCPUs (Intel Xeon).", "Together these used 4.7 vCPU-hours."]}}